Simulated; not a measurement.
{"formula": "BaSbAsO6", "space_group": "P312", "property": "elastic stiffness", "method": {"name": "r²SCAN, from the stresses under strains of about 1% with the atoms relaxed, at 0 K", "program": "dft", "known_error": "In our tests of r²SCAN on semiconductors and insulators without moments, the bulk modulus was typically 6% from the measured one (167 crystals), and the shear modulus 4%, mostly too high (57)."}, "notes": ["The constants are the independent ones, in Voigt's notation, with x along a and y in the plane of a and b.", "The first three moduli are a polycrystal's, as Hill's means of Reuss's and Voigt's bounds, and they give the sound speeds and the Debye temperature. The hydrostatic bulk modulus is a single crystal's, in the limit of zero pressure. The minimum conductivity is Cahill's estimate of what vibrations alone would carry in the same solid fully disordered, at high temperature, and isn't the crystal's.", "An elastically stable crystal can still have unstable vibrations.", "The values leave out spin–orbit coupling.", "The remaining notes are on the crystal's structure and ground state.", "The gap in r²SCAN is typically 20 to 30% too narrow, by our tests."], "values": {"bulk_modulus_GPa": 107, "shear_modulus_GPa": 49.1, "young_modulus_GPa": 128, "poisson_ratio": 0.3, "elastically_stable": true, "elastic_constants_GPa": {"C11": 235, "C12": 104, "C13": 53.6, "C33": 132, "C44": 37.8, "C15": 18.3}, "density_g_per_cm3": 5.4, "hydrostatic_bulk_modulus_GPa": 100, "bulk_modulus_bounds_GPa": [100, 114], "shear_modulus_bounds_GPa": [43.9, 54.3], "universal_anisotropy_index": 1.3, "bulk_over_shear_modulus": 2.18, "young_moduli_along_x_y_z_GPa": [164, 164, 115], "linear_compressibilities_along_x_y_z_per_TPa": [2.01, 2.01, 5.95], "longitudinal_sound_speed_km_per_s": 5.66, "transverse_sound_speed_km_per_s": 3.02, "mean_sound_speed_km_per_s": 3.37, "debye_temperature_K": 410, "minimum_lattice_thermal_conductivity_W_per_m_K": 1.1}, "structure": {"cell": {"a": 5.118, "c": 5.831}, "sites": [["Ba", "1a", 0, 0, 0], ["Sb", "1d", "1/3", "2/3", 0.5], ["As", "1f", "2/3", "1/3", 0.5], ["O", "6l", 0.3955, 0.0203, 0.3153]], "relaxed_in": "r²SCAN", "starting_structure": "a calculated one from the Alexandria database"}, "ground_state": {"method": "r²SCAN", "program": "dft", "energy_above_hull_meV_per_atom": 17, "magnetic_order": "none"}, "run_times": {"this_property": ["r²SCAN relaxation in a fixed cell for the elastic constants, 4 runs (9 atoms, 150 k-points, 5 steps): 13 to 14 s each on 16 vCPUs (AMD EPYC), summing to 54 s.", "r²SCAN relaxation in a fixed cell for the elastic constants (9 atoms, 150 k-points, 2 steps): 17 s on 4 vCPUs (AMD EPYC).", "Together these used 16 vCPU-minutes."]}}